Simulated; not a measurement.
{"formula": "La2Rh12Si7", "space_group": "P-6", "property": "optical response and colour of a metal", "method": {"name": "r²SCAN", "program": "dft", "known_error": "In our tests on 21 metals, its reflectance near 633 nm missed the measured one by 4 percentage points in the median, but by 19 to 28 in copper, TiN and AuAl₂, and in an earlier test by 38 in VN."}, "notes": ["The spectrum is that of independent particles, without local fields or spin–orbit coupling. The free electrons' damping isn't calculated, but taken as 0.1 eV. The transitions between bands are smeared by 0.1 eV, and their lifetimes, which would smooth peaks and dips, are left out.", "A reflectance is a flat surface's at normal incidence, and the colour is that of its mirror reflection in daylight. They and ε are means over polarisations. The film is free-standing and has that mean ε, and the sunlight is AM1.5G. The sphere is far smaller than the wavelength, and a value for a range is a mean over photon energy.", "r²SCAN misplaces the f levels of La, so the transitions from or to them are unreliable.", "The lowest plasmon is taken as the first energy at which ε₁ rises through zero with an ε₂ under 2, or under 5 if that zero is sharp. The strongest peak of energy loss can lie far higher. Over 8 eV ε₁ often grazes zero, so the plasmon can be many eV wide, and another zero could have counted. Its energy hasn't been tested against measurement."], "structure": {"cell": {"a": 9.758, "c": 3.86}, "sites": [["La", "1a", 0, 0, 0], ["La", "1d", "1/3", "2/3", 0.5], ["Rh", "3j", 0.1094, 0.3986, 0], ["Rh", "3j", 0.3956, 0.2082, 0], ["Rh", "3k", 0.0483, 0.7731, 0.5], ["Rh", "3k", 0.5351, 0.0892, 0.5], ["Si", "1e", "2/3", "1/3", 0], ["Si", "3j", 0.0591, 0.6214, 0], ["Si", "3k", 0.2736, 0.0403, 0.5]], "relaxed_in": "r²SCAN", "starting_structure": "a guess, made by putting other elements into another crystal's structure, and relaxing or resizing it with learned potentials"}, "values": {"unscreened_plasma_energy_of_free_electrons_eV": 2.2, "least_unscreened_plasma_energy_over_polarisations_eV": 1.65, "polarisation_of_plasmon_and_onset": "along c", "lowest_plasmon_eV": 16.88, "interband_onset_eV": null, "reflectance_percent": {"450 nm": 51, "550 nm": 55, "633 nm": 56, "650 nm": 57}, "permittivity_at_633_nm": {"ε1": -0.67, "ε2": 23}, "interband_ε2": {"0.5 eV": 53, "0.75 eV": 46, "1 eV": 45, "1.25 eV": 38, "1.5 eV": 31, "2 eV": 23, "3 eV": 13, "5 eV": 8.0}, "plasmonic_quality_−ε1/ε2_at_633_nm": 0.03, "colour_CIELAB": {"L*": 79, "a*": 0, "b*": 4, "C*": 4}, "sunlight_absorbed_by_an_opaque_piece_percent": 42, "daylight_through_a_10_nm_film_percent": 22, "width_of_hyperbolic_range_eV": 0.0, "absorption_of_a_small_sphere_in_water_um2_per_um3": {"400 to 700 nm": 15, "700 to 1350 nm": 4.1}, "mean_interband_ε2_from_800_to_2500_nm": 41}, "ground_state": {"method": "r²SCAN", "program": "dft", "energy_above_hull_meV_per_atom": 0, "magnetic_order": "none"}, "notes_on_the_results": {"notes": ["The free electrons' plasma energy is 2.20 eV (1.7 across c and 3.0 along c). The plasmon is given for light polarised along c, where the crystal conducts best. That polarisation's ε₁ first rises through zero at 0.51 eV, but with an ε₂ of 38 that is too damped to count as a plasmon. The lowest zero that is sharp, or has little loss, is the plasmon at 16.88 eV.", "For light polarised along c, the ε₂ of the transitions between bands is already over 1 at 0.3 eV, the lowest energy that is looked at, so no onset is given. A clear window, in which it stays under 1 just above the plasmon, is looked for only where the plasmon lies under 5 eV.", "At 633 nm, depending on the polarisation, it reflects 57% across c and 55% along c, a contrast of 2 points.", "The absorption of a small sphere of it in water has no strong, clear peak between 0.5 and 5 eV, but rises to 51 μm² per μm³ by 5 eV. The sphere's plasmon needs ε₁ near −3.5 and a small ε₂.", "From 3.05 eV to 4.09 eV, ε₁ is negative for one polarisation and positive for another, and that is the widest of several such stretches. But to count as hyperbolic it has to be larger in size than ε₂ in both, and no such range is 0.05 eV wide. Within that stretch it comes nearest at 3.28 eV, where ε is −1.3 + 11i across c and 1.4 + 11i along c."]}, "run_times": {"this_property": ["r²SCAN single point with independent-particle optics (21 atoms, 275 k-points, 309 bands, k·p interpolation between the k-points): 1.9 min on 16 vCPUs (Intel Xeon)."]}}